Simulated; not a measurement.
{"material": "Si₀.₅₆₂₅Ge₀.₄₃₇₅/Si on Si₀.₇₅Ge₀.₂₅(001)", "family": "junctions of silicon, germanium and tin", "design": {"substrate": "Si0.75Ge0.25", "face": "001", "first": "Si0.5625Ge0.4375", "second": "Si"}, "junction": "Si₀.₅₆₂₅Ge₀.₄₃₇₅/Si on Si₀.₇₅Ge₀.₂₅(001)", "substrate": "Si0.75Ge0.25", "face": "001", "method": "VASP. Each layer is strained to the substrate's lattice and relaxed in r²SCAN+rVV10. Its band edges are HSE06's, plus the shift that spin–orbit coupling gives the valence edge in r²SCAN. A superlattice of the two, relaxed in r²SCAN, lines them up. An alloy's conduction edge is the centre of its lowest unfolded valley. Its valence edge comes from the centre of its cell's three top levels, split again by the standard three-band formula, with its parents' calculated splitting under this strain and the cell's own strength of spin–orbit coupling.", "check_against_measurements": {"summary": "Against 19 measured junctions on (001), the barrier for holes missed by 0.10 eV on average, which passed narrowly. Most were measured by only one laboratory each, 17 have pure silicon as one side, and only three differ in tin, by up to 10%. The four barriers for electrons all join silicon to alloys with at most 35% germanium, so those in germanium-rich or tin alloys are unchecked, as are junctions of germanium with its tin alloys, the (110) face and the gaps.", "properties": {"barrier for holes": {"bar": "met", "least_change_taken_as_resolved": "0.2 eV"}, "barrier for electrons": {"bar": "missed, with only four measured junctions against the six needed, though those were 0.05 eV off on average", "least_change_taken_as_resolved": "0.2 eV"}}}, "limits": "The atoms are at rest and the interfaces abrupt. Each layer is taken as coherent and uniform, whether or not it could be grown so. This method's gaps are mostly too small, by up to about 0.3 eV in cubic III–V compounds, 0.5 in cubic II–VI ones and 0.9 in ZnO, so it can close a narrow gap that is really open. Against the centre of the top levels in cells of 256 atoms, in r²SCAN without spin–orbit coupling, an alloy's valence edge was mostly within 0.04 eV, but up to 0.12 too low in alloys of very unlike anions, whose highest, partly localised level lay up to 0.18 above it. The small cell also mixes the valleys, so the conduction edge can lie 0.3 eV above the cell's lowest level, and is then uncertain by about 0.1.", "definition": "A barrier is the step in energy that a carrier meets in passing from the first layer into the second, as the mean of the superlattice's two interfaces. For electrons it is the second layer's conduction edge less the first's, and for holes the first layer's valence edge less the second's.", "barriers_eV": {"HSE06": {"electrons": -0.307, "holes": 0.281}, "HSE06 with spin–orbit coupling": {"electrons": -0.307, "holes": 0.333}}, "alignment_as_calculated": "of type II, with electrons in the second layer and holes in the first, whose edges lie 0.63 eV apart", "first_layer": {"material": "Si0.5625Ge0.4375", "cell": "one special quasirandom structure of 32 atoms", "unstrained_a_by_Vegards_law_A": 5.527, "mean_strain_in_plane_percent": -0.74, "strain_along_growth_axis_percent": 0.35, "mean_tensile_stress_in_plane_GPa": -1.0, "mean_bond_lengths_A": {"Ge–Ge": 2.43, "Si–Ge": 2.389, "Si–Si": 2.351}, "band_gap_eV": {"HSE06": 0.99, "HSE06 with spin–orbit coupling": 0.936}, "HSE06_valleys_above_conduction_edge_eV": {"Δ": [0.0, 0.0, 0.08], "X": [0.13, 0.13, 0.19], "L": [0.58, 0.58, 0.59, 0.57], "Γ": [1.77]}, "splitting_of_top_two_valence_bands_from_its_parents_under_this_strain_eV": 0.054, "small_cells_own_highest_level_above_the_valence_edge_eV": 0.007, "structure_before_relaxing": {"cell_A": [[7.758, 0.0, 0.0], [0.0, 7.758, 0.0], [0.0, 0.0, 11.132]], "symbols": ["Si", "Si", "Ge", "Si", "Si", "Si", "Ge", "Si", "Ge", "Si", "Si", "Si", "Ge", "Ge", "Si", "Ge", "Si", "Si", "Si", "Si", "Si", "Ge", "Si", "Ge", "Ge", "Ge", "Si", "Ge", "Ge", "Ge", "Si", "Ge"], "positions_A": [[0.0, 0.0, 0.696], [1.94, 0.0, 2.087], [1.94, 1.94, 3.479], [0.0, 1.94, 4.87], [0.0, 0.0, 6.262], [1.94, 0.0, 7.653], [1.94, 1.94, 9.044], [0.0, 1.94, 10.436], [0.0, 3.879, 0.696], [1.94, 3.879, 2.087], [1.94, 5.819, 3.479], [0.0, 5.819, 4.87], [0.0, 3.879, 6.262], [1.94, 3.879, 7.653], [1.94, 5.819, 9.044], [0.0, 5.819, 10.436], [3.879, 0.0, 0.696], [5.819, 0.0, 2.087], [5.819, 1.94, 3.479], [3.879, 1.94, 4.87], [3.879, 0.0, 6.262], [5.819, 0.0, 7.653], [5.819, 1.94, 9.044], [3.879, 1.94, 10.436], [3.879, 3.879, 0.696], [5.819, 3.879, 2.087], [5.819, 5.819, 3.479], [3.879, 5.819, 4.87], [3.879, 3.879, 6.262], [5.819, 3.879, 7.653], [5.819, 5.819, 9.044], [3.879, 5.819, 10.436]]}, "structure_after_relaxing": {"cell_A": [[7.758, 0.0, 0.0], [0.0, 7.758, 0.0], [0.0, 0.0, 11.093]], "symbols": ["Si", "Si", "Ge", "Si", "Si", "Si", "Ge", "Si", "Ge", "Si", "Si", "Si", "Ge", "Ge", "Si", "Ge", "Si", "Si", "Si", "Si", "Si", "Ge", "Si", "Ge", "Ge", "Ge", "Si", "Ge", "Ge", "Ge", "Si", "Ge"], "positions_A": [[-0.007, 0.02, 0.717], [1.932, -0.016, 2.057], [1.94, 1.925, 3.466], [-0.016, 1.902, 4.849], [0.021, -0.007, 6.215], [1.933, -0.017, 7.583], [1.91, 1.894, 9.014], [-0.018, 1.903, 10.417], [0.021, 3.858, 0.691], [1.93, 3.896, 2.109], [1.911, 5.834, 3.439], [0.003, 5.856, 4.822], [-0.008, 3.886, 6.186], [1.932, 3.897, 7.637], [1.939, 5.863, 8.986], [0.003, 5.858, 10.386], [3.885, -0.008, 0.744], [5.826, 0.002, 2.085], [5.82, 1.894, 3.495], [3.896, 1.902, 4.85], [3.859, 0.02, 6.241], [5.826, 0.003, 7.61], [5.847, 1.922, 9.04], [3.898, 1.902, 10.418], [3.858, 3.888, 0.72], [5.827, 3.876, 2.142], [5.847, 5.862, 3.467], [3.876, 5.857, 4.821], [3.888, 3.857, 6.215], [5.828, 3.875, 7.667], [5.819, 5.835, 9.012], [3.876, 5.858, 10.387]]}}, "second_layer": {"material": "Si", "cell": "four atoms", "unstrained_a_by_Vegards_law_A": 5.432, "mean_strain_in_plane_percent": 0.99, "strain_along_growth_axis_percent": -0.77, "mean_tensile_stress_in_plane_GPa": 1.8, "mean_bond_lengths_A": {"Si–Si": 2.362}, "band_gap_eV": {"HSE06": 0.964, "HSE06 with spin–orbit coupling": 0.961}, "HSE06_valleys_above_conduction_edge_eV": {"Δ": [0.16, 0.16, 0.0], "X": [0.31, 0.31, 0.16], "L": [1.12, 1.12, 1.12, 1.12], "Γ": [2.22]}, "r2SCAN_splitting_of_top_two_valence_bands_eV": 0.117, "structure_before_relaxing": {"cell_A": [[3.879, 0.0, 0.0], [0.0, 3.879, 0.0], [0.0, 0.0, 5.382]], "symbols": ["Si", "Si", "Si", "Si"], "positions_A": [[0.0, 0.0, 0.673], [1.94, 0.0, 2.018], [1.94, 1.94, 3.364], [0.0, 1.94, 4.709]]}, "structure_after_relaxing": {"cell_A": [[3.879, 0.0, 0.0], [0.0, 3.879, 0.0], [0.0, 0.0, 5.39]], "symbols": ["Si", "Si", "Si", "Si"], "positions_A": [[-0.0, 0.0, 0.674], [1.94, -0.0, 2.021], [1.94, 1.94, 3.369], [0.0, 1.94, 4.716]]}}, "superlattice_before_relaxing": {"cell_A": [[7.758, 0.0, 0.0], [0.0, 7.758, 0.0], [0.0, 0.0, 32.81]], "symbols": ["Si", "Si", "Ge", "Si", "Si", "Si", "Ge", "Si", "Ge", "Si", "Si", "Si", "Ge", "Ge", "Si", "Ge", "Si", "Si", "Si", "Si", "Si", "Ge", "Si", "Ge", "Ge", "Ge", "Si", "Ge", "Ge", "Ge", "Si", "Ge", "Si", "Si", "Ge", "Si", "Ge", "Si", "Si", "Si", "Si", "Si", "Si", "Si", "Ge", "Ge", "Si", "Ge", "Si", "Si", "Si", "Si", "Si", "Si", "Si", "Si", "Si", "Si", "Si", "Si", "Si", "Si", "Si", "Si", "Si", "Si", "Si", "Si", "Si", "Si", "Si", "Si", "Si", "Si", "Si", "Si", "Si", "Si", "Si", "Si", "Si", "Si", "Si", "Si", "Si", "Si", "Si", "Si", "Si", "Si", "Si", "Si", "Si", "Si", "Si", "Si"], "positions_A": [[7.751, 0.02, 0.717], [1.932, 7.742, 2.057], [1.94, 1.925, 3.466], [7.743, 1.902, 4.849], [0.021, 7.751, 6.215], [1.933, 7.741, 7.583], [1.91, 1.894, 9.014], [7.741, 1.903, 10.417], [0.021, 3.858, 0.691], [1.93, 3.896, 2.109], [1.911, 5.834, 3.439], [0.003, 5.856, 4.822], [7.75, 3.886, 6.186], [1.932, 3.897, 7.637], [1.939, 5.863, 8.986], [0.003, 5.858, 10.386], [3.885, 7.751, 0.744], [5.826, 0.002, 2.085], [5.82, 1.894, 3.495], [3.896, 1.902, 4.85], [3.859, 0.02, 6.241], [5.826, 0.003, 7.61], [5.847, 1.922, 9.04], [3.898, 1.902, 10.418], [3.858, 3.888, 0.72], [5.827, 3.876, 2.142], [5.847, 5.862, 3.467], [3.876, 5.857, 4.821], [3.888, 3.857, 6.215], [5.828, 3.875, 7.667], [5.819, 5.835, 9.012], [3.876, 5.858, 10.387], [7.751, 0.02, 11.81], [1.932, 7.742, 13.15], [1.94, 1.925, 14.559], [7.743, 1.902, 15.942], [0.021, 3.858, 11.784], [1.93, 3.896, 13.202], [1.911, 5.834, 14.532], [0.003, 5.856, 15.915], [3.885, 7.751, 11.837], [5.826, 0.002, 13.177], [5.82, 1.894, 14.587], [3.896, 1.902, 15.943], [3.858, 3.888, 11.812], [5.827, 3.876, 13.235], [5.847, 5.862, 14.56], [3.876, 5.857, 15.914], [0.0, 0.0, 17.313], [1.94, 0.0, 18.661], [1.94, 1.94, 20.008], [0.0, 1.94, 21.356], [0.0, 0.0, 22.703], [1.94, 0.0, 24.051], [1.94, 1.94, 25.398], [0.0, 1.94, 26.746], [0.0, 0.0, 28.093], [1.94, 0.0, 29.441], [1.94, 1.94, 30.788], [0.0, 1.94, 32.136], [0.0, 3.879, 17.313], [1.94, 3.879, 18.661], [1.94, 5.819, 20.008], [0.0, 5.819, 21.356], [0.0, 3.879, 22.703], [1.94, 3.879, 24.051], [1.94, 5.819, 25.398], [0.0, 5.819, 26.746], [0.0, 3.879, 28.093], [1.94, 3.879, 29.441], [1.94, 5.819, 30.788], [0.0, 5.819, 32.136], [3.879, 0.0, 17.313], [5.819, 0.0, 18.661], [5.819, 1.94, 20.008], [3.879, 1.94, 21.356], [3.879, 0.0, 22.703], [5.819, 0.0, 24.051], [5.819, 1.94, 25.398], [3.879, 1.94, 26.746], [3.879, 0.0, 28.093], [5.819, 0.0, 29.441], [5.819, 1.94, 30.788], [3.879, 1.94, 32.136], [3.879, 3.879, 17.313], [5.819, 3.879, 18.661], [5.819, 5.819, 20.008], [3.879, 5.819, 21.356], [3.879, 3.879, 22.703], [5.819, 3.879, 24.051], [5.819, 5.819, 25.398], [3.879, 5.819, 26.746], [3.879, 3.879, 28.093], [5.819, 3.879, 29.441], [5.819, 5.819, 30.788], [3.879, 5.819, 32.136]]}, "superlattice_after_relaxing": {"cell_A": [[7.758, 0.0, 0.0], [0.0, 7.758, 0.0], [0.0, 0.0, 32.81]], "symbols": ["Si", "Si", "Ge", "Si", "Si", "Si", "Ge", "Si", "Ge", "Si", "Si", "Si", "Ge", "Ge", "Si", "Ge", "Si", "Si", "Si", "Si", "Si", "Ge", "Si", "Ge", "Ge", "Ge", "Si", "Ge", "Ge", "Ge", "Si", "Ge", "Si", "Si", "Ge", "Si", "Ge", "Si", "Si", "Si", "Si", "Si", "Si", "Si", "Ge", "Ge", "Si", "Ge", "Si", "Si", "Si", "Si", "Si", "Si", "Si", "Si", "Si", "Si", "Si", "Si", "Si", "Si", "Si", "Si", "Si", "Si", "Si", "Si", "Si", "Si", "Si", "Si", "Si", "Si", "Si", "Si", "Si", "Si", "Si", "Si", "Si", "Si", "Si", "Si", "Si", "Si", "Si", "Si", "Si", "Si", "Si", "Si", "Si", "Si", "Si", "Si"], "positions_A": [[7.756, 0.001, 0.701], [1.936, 7.737, 2.046], [1.94, 1.922, 3.455], [7.743, 1.9, 4.841], [0.02, 7.751, 6.209], [1.932, 7.741, 7.58], [1.908, 1.891, 9.017], [7.739, 1.9, 10.424], [0.02, 3.877, 0.695], [1.936, 3.9, 2.106], [1.916, 5.835, 3.435], [0.002, 5.858, 4.811], [7.75, 3.886, 6.18], [1.931, 3.897, 7.637], [1.939, 5.865, 8.987], [0.003, 5.863, 10.393], [3.883, 7.754, 0.709], [5.823, 0.005, 2.066], [5.82, 1.889, 3.487], [3.895, 1.9, 4.843], [3.859, 0.022, 6.239], [5.827, 0.004, 7.608], [5.847, 1.92, 9.044], [3.898, 1.899, 10.425], [3.86, 3.883, 0.704], [5.823, 3.872, 2.14], [5.842, 5.866, 3.456], [3.877, 5.859, 4.819], [3.889, 3.856, 6.211], [5.828, 3.875, 7.668], [5.819, 5.838, 9.015], [3.875, 5.863, 10.393], [7.75, 0.021, 11.827], [1.931, 7.743, 13.171], [1.939, 1.933, 14.574], [7.738, 1.931, 15.958], [0.021, 3.859, 11.785], [1.928, 3.897, 13.206], [1.908, 5.828, 14.544], [0.005, 5.828, 15.938], [3.886, 7.751, 11.855], [5.826, 0.002, 13.202], [5.819, 1.908, 14.596], [3.9, 1.931, 15.959], [3.855, 3.89, 11.815], [5.827, 3.879, 13.232], [5.849, 5.851, 14.576], [3.873, 5.828, 15.927], [0.002, -0.002, 17.306], [1.936, 0.004, 18.661], [1.935, 1.943, 20.006], [-0.001, 1.941, 21.356], [0.001, -0.001, 22.7], [1.94, -0.0, 24.05], [1.94, 1.941, 25.398], [0.0, 1.942, 26.746], [-0.001, 0.001, 28.09], [1.941, -0.001, 29.431], [1.942, 1.927, 30.791], [0.004, 1.912, 32.135], [-0.004, 3.882, 17.287], [1.936, 3.875, 18.643], [1.94, 5.815, 19.997], [0.002, 5.817, 21.35], [0.0, 3.88, 22.702], [1.94, 3.879, 24.049], [1.94, 5.817, 25.399], [-0.0, 5.816, 26.747], [0.001, 3.878, 28.103], [1.941, 3.88, 29.455], [1.94, 5.831, 30.794], [-0.002, 5.845, 32.138], [3.877, 0.019, 17.324], [5.822, -0.002, 18.658], [5.824, 1.941, 20.002], [3.88, 1.941, 21.348], [3.879, 0.0, 22.698], [5.819, -0.001, 24.049], [5.819, 1.941, 25.397], [3.88, 1.942, 26.746], [3.881, -0.0, 28.088], [5.818, 0.001, 29.438], [5.817, 1.932, 30.799], [3.876, 1.912, 32.146], [3.883, 3.861, 17.305], [5.822, 3.882, 18.651], [5.819, 5.817, 20.005], [3.878, 5.817, 21.35], [3.879, 3.879, 22.699], [5.819, 3.88, 24.048], [5.819, 5.817, 25.398], [3.88, 5.816, 26.747], [3.879, 3.879, 28.101], [5.818, 3.877, 29.453], [5.819, 5.826, 30.791], [3.882, 5.846, 32.139]]}, "run_times": ["r²SCAN+rVV10 relaxation of a strained layer in VASP, 2 runs (4 to 32 atoms): 111 to 563 s each on 16 vCPUs (AMD EPYC).", "r²SCAN and HSE06 levels of a strained layer in VASP, 2 runs (4 to 32 atoms): 34 to 1,157 s each on 16 vCPUs (AMD EPYC, Intel Xeon).", "r²SCAN levels of a strained layer, without and with spin–orbit coupling, in VASP, 2 runs (4 to 32 atoms): 35 to 377 s each on 16 vCPUs (AMD EPYC, Intel Xeon).", "r²SCAN relaxation of the superlattice in VASP (96 atoms): 488 s on 60 vCPUs (AMD EPYC)."]}